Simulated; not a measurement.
{"formula": "Au3Sn2", "space_group": "P-3m1", "property": "electric field gradients and quadrupole couplings", "method": {"name": "r²SCAN", "program": "dft", "known_error": "These runs use's own PAW data, which differ from the ground state's."}, "notes": ["The gradients are for atoms at rest. Vzz is the tensor's principal value of largest size. A coupling is the size of eQVzz/h, for the isotope's tabulated quadrupole moment Q (Stone, IAEA, INDC(NDS)-0833, 2021). A site's number counts its element's sites in the structure's order.", "Spin–orbit coupling is left out, which can move the gradients at and beside Au and Sn. In our tests it moved some heavy elements' by next to nothing, and Bi's in Bi₂Se₃ by over half."], "caution": "Some of these results are doubtful; see the notes after them.", "values": {"sites": {"Au1": {"Vzz_1e21_V_per_m2": 7.48, "asymmetry": 0.0, "Vzz_axis": "along c", "isotope": "197Au", "quadrupole_coupling_size_MHz": 99.0, "highest_NQR_line_MHz": 49.5}, "Au2": {"Vzz_1e21_V_per_m2": 10.2, "asymmetry": 0.0, "Vzz_axis": "along c (towards a neighbouring Sn)", "isotope": "197Au", "quadrupole_coupling_size_MHz": 135, "highest_NQR_line_MHz": 67.5}, "Sn": {"Vzz_1e21_V_per_m2": 10.2, "asymmetry": 0.0}}}, "structure": {"cell": {"a": 4.641, "c": 6.014}, "sites": [["Au", "1a", 0, 0, 0], ["Au", "2d", "1/3", "2/3", 0.2119], ["Sn", "2d", "1/3", "2/3", 0.6999]], "relaxed_in": "r²SCAN", "starting_structure": "a calculated one from the Alexandria database"}, "ground_state": {"method": "r²SCAN", "program": "dft", "energy_above_hull_meV_per_atom": 57, "magnetic_order": "none"}, "notes_on_the_results": {"notes": ["At Au1, a coarser mesh of k-points changes the gradient by 5%.", "By Löwdin's projections in the DFT code, Au1's d orbitals hold 9.73 electrons, and dxy + dx²−y² − (dxz + dyz)/2 − dz² is −0.02, with z along the axis of Vzz; Au2's d orbitals hold 9.64 electrons, and dxy + dx²−y² − (dxz + dyz)/2 − dz² is −0.02, with z along the axis of Vzz. These counts move charge from anions to cations, so they compare only between sites with like neighbours, and to about 0.03 electron. A positive imbalance makes Vzz more positive, but uneven p orbitals, which aren't counted, often outweigh it.", "The gradient at Au1 and Au2 is less sure than the known error says. Those of linear gold(I) were 11 to 38% too small, and those of square-planar gold(III) up to 1.9 mm/s off, most of all where the measured one is near zero.", "At Sn, a coarser mesh of k-points may change the gradient by up to a quarter, or by 0.04 × 10²¹ V/m² where it is small."]}, "run_times": {"this_property": ["r²SCAN single point with electric field gradients (5 atoms, 3,888 k-points): 1.8 min on 4 vCPUs (Intel Xeon).", "r²SCAN single point with electric field gradients on a coarser k-mesh as a check (5 atoms, 2,112 k-points): 49 s on 4 vCPUs (Intel Xeon).", "r²SCAN single point (5 atoms, 864 k-points): 23 s on 4 vCPUs (Intel Xeon).", "Together these used 12 vCPU-minutes."]}}